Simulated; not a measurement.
{"formula": "YFe2Ga2B", "space_group": "P4/mmm", "property": "plasma frequency and Fermi velocity", "method": {"name": "r²SCAN", "program": "The DFT code and BoltzTraP2 26.3.1", "known_error": "In our tests on 28 metals, its plasma frequencies missed the measured ones by 13% in the median and were mostly too high, most of all in the magnets Fe and FeSn, at 1.7 and 2.6 times the measured."}, "notes": ["BoltzTraP2 interpolated the bands from 3600 irreducible k-points. The sums over the Fermi surface are at 300 K, without spin–orbit coupling, averaged over magnetic domains. The plasma frequency is Drude's, unscreened. All electrons are taken to have one mean free path λ, which isn't calculated. Correlations that make electrons heavier are left out.", "These are the figures of the magnetic order that is given, and can change much with that order.", "The remaining notes are on the crystal's structure and ground state.", "r²SCAN puts the magnetic metals Cr, Fe and Co too low in energy beside many of their compounds, so one that has been made can seem unstable, most of all where that element is among its competing phases.", "r²SCAN can give a metal moments that are too large, or that the real one lacks, and can choose the wrong order."], "caution": "The crystal's structure or ground state is in some doubt; see the notes after the results.", "values": {"plasma_frequency_eV": 2.14, "rms_fermi_velocity_1e5_m_per_s": 2.5, "resistivity_times_mean_free_path_1e-16_ohm_m2": 30.5, "lowest_plasma_frequency_eV": 1.86, "highest_plasma_frequency_eV": 2.26, "resistivity_times_mean_free_path_along_best_axis_1e-16_ohm_m2": 27.4, "resistivity_times_mean_free_path_along_worst_axis_1e-16_ohm_m2": 39.2}, "structure": {"cell": {"a": 4.005, "c": 5.45}, "sites": [["Y", "1a", 0, 0, 0], ["Fe", "2e", 0, 0.5, 0.5], ["Ga", "2h", 0.5, 0.5, 0.2292], ["B", "1b", 0, 0, 0.5]], "relaxed_in": "r²SCAN", "starting_structure": "a calculated one from the Alexandria database"}, "ground_state": {"method": "r²SCAN", "program": "dft", "energy_above_hull_meV_per_atom": 123, "magnetic_order": "antiferromagnetic"}, "notes_on_the_results": {"notes": ["The plasma frequency is 2.26 eV in the ab plane and 1.86 along c, with a root mean square of 2.14. On their own k-mesh, these sums have 0.41 states per eV and atom at the Fermi level.", "The resistivity times λ is 27.4 × 10⁻¹⁶ Ω m² in the ab plane and 39.2 along c, with a harmonic mean of 30.5.", "The remaining notes are on the crystal's structure and ground state.", "In its magnetic order, a distortion strains the crystal by up to 1.2%, which is averaged out in the structure that is given."]}, "run_times": {"this_property": ["r²SCAN single point with band energies, 14 runs (12 atoms, 504 k-points, spin-polarised): from 16 s (bands at 205 k-points) to 51 s (bands at 320 k-points) on 16 vCPUs, summing to 8.3 min.", "BoltzTraP2, band interpolation and Boltzmann transport, 4 runs (12 atoms, 12 bands): from 4 s (90 irreducible k-points) to 16 s (1,305 irreducible k-points) on 4 vCPUs (AMD EPYC), summing to 31 s.", "BoltzTraP2, band interpolation and Boltzmann transport (12 atoms, 12 bands, 3,600 irreducible k-points): 42 s on 32 vCPUs (Intel Xeon).", "Together these used 2.6 vCPU-hours."]}}